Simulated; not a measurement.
{"formula": "Zn4Be3Si3O12S", "space_group": "P-43n", "property": "electric field gradients and quadrupole couplings", "method": {"name": "r²SCAN", "program": "dft", "known_error": "In our tests on 74 crystals, 83 quadrupole couplings of various elements lay typically 10% from the measured ones, and within 25% four times in five, though small ones can be far off."}, "notes": ["The gradients are for atoms at rest. Vzz is the tensor's principal value of largest size. A coupling is the size of eQVzz/h, for the isotope's tabulated quadrupole moment Q (Stone, IAEA, INDC(NDS)-0833, 2021).", "The remaining notes are on the crystal's structure and ground state.", "The gap in r²SCAN is typically 20 to 30% too narrow, by our tests."], "structure": {"cell": {"a": 8.102}, "sites": [["Zn", "8e", 0.1657, 0.1657, 0.1657], ["Be", "6c", 0.25, 0.5, 0], ["Si", "6d", 0.25, 0, 0.5], ["O", "24i", 0.0941, 0.3622, 0.6378], ["S", "2a", 0, 0, 0]], "relaxed_in": "r²SCAN", "starting_structure": "a calculated one from the Materials Project"}, "values": {"sites": {"Zn": {"Vzz_1e21_V_per_m2": -1.77, "asymmetry": 0.0, "Vzz_axis": "along ⟨111⟩", "isotope": "67Zn", "quadrupole_coupling_size_MHz": 5.23, "highest_NQR_line_MHz": 1.57}, "Be": {"Vzz_1e21_V_per_m2": 0.0}, "Si": {"Vzz_1e21_V_per_m2": 0.33, "asymmetry": 0.0}, "O": {"Vzz_1e21_V_per_m2": -6.13, "asymmetry": 0.59, "isotope": "17O", "quadrupole_coupling_size_MHz": 3.8, "highest_NQR_line_MHz": 1.07}, "S": {"Vzz_1e21_V_per_m2": 0.0}}}, "ground_state": {"method": "r²SCAN", "program": "dft", "energy_above_hull_meV_per_atom": 0, "magnetic_order": "none"}, "notes_on_the_results": {"notes": ["Among the atoms of Zn, Vzz lies along 4 different directions.", "At Be, Vzz is under 0.005 in size, and is counted as zero."]}, "run_times": {"this_property": ["r²SCAN single point with electric field gradients (46 atoms, 5×5×5 k-mesh): 11 s on 16 vCPUs (AMD EPYC)."]}}